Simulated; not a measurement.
{"formula": "HfZrO4", "space_group": "P2_1", "property": "point defect", "of": {"defect": "Mg on Zr's site"}, "method": {"name": "HSE06 supercell at one k-point, with the atoms relaxed from where r²SCAN left them after a search in PBEsol, and corrected for its size, with r²SCAN's changes of energy in a larger supercell of 192 atoms", "program": "VASP 6.6.1, with our DFT code for the band gap and the permittivities, and pydefect 0.10.1 for the correction", "known_error": "This sort of defect wasn't checked systematically, but donors' levels deeper than 0.1 eV were 0.3 eV from measured ones on average, and anion vacancies' 0.5 eV; those tests had no larger supercell and no relaxation in the hybrid. This method failed a later check on impurities of many sorts, though it would have passed without the cases in Ge. It missed 11 of 52 measured levels, and we allowed at most a fifth. With each missed one put at a band edge, it was off by 17% of the gap on average, and a guess of mid-gap by 24%. That leaves out 54 more, which it hadn't settled or hadn't been run for. Of the 33 in hosts other than Ge it missed 2, and was off by 9%, against that guess's 24%."}, "notes": ["Charges from 0 to −2 were calculated, in a supercell of 96 atoms whose images lie 10.5 Å apart. There, at one mean-value k-point, away from Γ, VASP relaxed 26 defect structures with PBEsol, and then, with r²SCAN, the best at each charge that the defect held. A relaxation stops, often at its first step in the second functional, once it is predicted to gain under 4 meV more in the first or 8 meV in the second, and that gain is counted. One that runs out of steps may have up to 50 meV left. The size correction (after Kumagai and Oba) uses a static permittivity of 20 to 26 by axis.", "This Mg has no valence electron left to give once the defect's charge is −2, so at 0 the further holes are on the host's atoms. Only the nearest neighbours are listed, so longer bonds may be left out.", "The remaining notes are on the crystal's structure and ground state.", "The gap in r²SCAN is typically 20 to 30% too narrow, by our tests."], "caution": "Some of these results are doubtful; see the notes after them.", "values": {"host_band_gap_eV": 5.74, "stable_charges": [0, -2], "further_charges_may_be_stable": true, "transition_levels": [{"charges": "0/-2", "above_valence_band_eV": 1.38, "below_conduction_band_eV": 4.36}]}, "structure": {"cell": {"a": 5.051, "b": 5.078, "c": 5.267, "beta": 90.03}, "sites": [["Hf", "2a", 0.2324, 0, 0.032], ["Zr", "2a", 0.2341, 0.5011, 0.4687], ["O", "2a", 0.0367, 0.2498, 0.7327], ["O", "2a", 0.0386, 0.7501, 0.7709], ["O", "2a", 0.428, 0.1387, 0.3662], ["O", "2a", 0.4338, 0.6433, 0.133]], "relaxed_in": "r²SCAN", "starting_structure": "an ordered model of a disordered alloy, made by putting other elements into a structure from the Materials Project or the Crystallography Open Database and relaxing it with the learned potential PET-OMat"}, "ground_state": {"method": "r²SCAN", "program": "our DFT code", "energy_above_hull_meV_per_atom": 19, "magnetic_order": "none"}, "notes_on_the_results": {"notes": ["VASP then relaxed the perfect cell and three of the defect's structures in HSE06, on the same lattice. The perfect cell's atoms moved by up to 0.03 Å, which gained 0.05 eV, and the defect's structures were given the same moves beforehand. The valence-band top is the perfect cell's highest level, moved by r²SCAN's step from its k-point to the true top. The gap of 5.74 eV is HSE06's by our DFT code on r²SCAN's structure, plus the 0.03 eV by which relaxing widened it at the cell's k-point. These values leave out spin–orbit coupling, which narrows the ground state's gap by 0.03 eV.", "With r²SCAN, VASP also relaxed the states that are stable or nearly so in a larger supercell, of 192 atoms whose images lie 14.3 Å apart, and corrected them likewise. That changed their energies by −0.01 eV at 0, +0.02 eV at −1 and +0.03 eV at −2. HSE06 wasn't run in that cell, and its energies at those charges are given the same changes.", "As the Fermi level rises through the gap, the defect's charge goes from 0 to −2. (0/−2) lies 1.38 eV above the valence-band top and 4.36 eV below the conduction-band bottom. It takes more than one electron at once (negative U), and there the charge −1 lies 0.32 eV higher. No positive state was found to be stable in the gap.", "Counting from the valence-band top, the study from r²SCAN's energies, in HSE06's gap of 5.71 eV on r²SCAN's structure, has (0/−2) at 1.24 eV.", "At a charge of −2, it has 6 O at 2.06 to 2.28 Å, where Zr had 7 O at 2.04 to 2.28 Å (of which 1 O is now 2.56 Å away). At a charge of 0, it has 7 O at 1.98 to 2.41 Å, where Zr had 7 O at 2.04 to 2.28 Å, and lies 0.3 Å off the site, and one O atom has moved 1.0 Å off its site, and two O have formed a bond of 1.48 Å.", "The defect's own relaxation in HSE06 gained 0.04 eV at 0, 0.10 eV at −1 and 0.01 eV at −2.", "The following capture's numbers are only for information, and aren't settled, since one of its two states isn't counted as stable. At a charge of 0 the defect can capture an electron from the conduction-band bottom, which frees 4.03 eV. The atoms then move, by 5.6 amu^½ Å in mass-weighted distance, and give 4.00 eV to phonons, so the emission peaks at 0.03 eV. Of that relaxation, 0.28 eV is the correction for the cell's size, mostly for the ions' polarisation beyond it. The motion and its forces are only those within the cell. By the forces that set off that motion, the phonons' mean energy is 52 meV, and so the Huang–Rhys factor is 76. That makes the band 1.08 eV wide at half its height in the cold, and 1.23 eV at 300 K. The two states' parabolas cross 0.00 eV up, which is the classical barrier to capture without light. Any error in HSE06's gap passes into these energies. This capture is at the level (0/−1), 1.70 eV above the valence-band top and 4.03 eV below the conduction-band bottom. That isn't among the levels above, since the state at a charge of −1 misses being stable by 0.32 eV where it comes nearest. In that state, with one unpaired electron and 74% of the atoms' spin on one O, it has 6 O at 2.09 to 2.21 Å, where Zr had 7 O at 2.04 to 2.28 Å (of which 1 O is now 2.56 Å away).", "No run was made at a positive charge, since the search stops where PBEsol shows no level of the defect's own for more holes, so such a state isn't ruled out.", "HSE06 often makes so wide a gap too narrow, by a few tenths of an eV or, in the widest, by over 2 eV, so levels may lie further from one edge or both than is given, and one just inside the true gap may be missed.", "The functionals r²SCAN, HSE06 and DD-RSH-CAM agree that this defect can turn negative (an acceptor level), and that it is stable at a charge of 0 and −2. A level counts here however deep it is, and needn't dope the crystal. Further charges may be stable in each. The one level that can be compared is (0/−2): r²SCAN, HSE06 and DD-RSH-CAM put it 22%, 24% and 31% of the way up their gaps, and differ by 9% of the gap. These results aren't independent: each hybrid starts from r²SCAN's structures and spins and tries no other charge, and r²SCAN takes HSE06's band edges."]}, "run_times": {"this_property": ["Our DFT code, r²SCAN single point (12 atoms, 90 k-points): 17 s on 4 vCPUs (Intel Xeon Platinum 8488C).", "Our DFT code, HSE06 single point with band energies (12 atoms, 36 k-points, bands at 9 k-points): 2.0 min on 16 vCPUs (AMD EPYC).", "Our DFT code, r²SCAN single point with band energies (12 atoms, 128 k-points, bands at 4 k-points): 21 s on 4 vCPUs (Intel Xeon).", "Our DFT code, r²SCAN DFPT Γ-point phonons, permittivity and Born charges with their ground state (12 atoms, 90 k-points, further k-points of its own for the field's response): 1.8 min on 4 vCPUs (Intel Xeon 6975P-C).", "pydefect, finite-size charge corrections, 15 runs: 2 to 3 s each on 4 vCPUs, summing to 35 s.", "Its runs, timed or not, include those on the perfect crystal, and the semilocal search for the defect's structures."]}}